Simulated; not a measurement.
{"formula": "AsPS3", "space_group": "Ima2", "property": "Bader charges", "method": {"name": "r²SCAN+rVV10, with Bader's analysis of the density", "program": "our DFT code", "known_error": "In our tests on over 100 crystals, our DFT code's and VASP's mean charges of an element differed by 0.01 e in the median, and by about 0.3 e at most, in perchlorates, where our DFT code's match a calculation with all the electrons."}, "notes": ["Sites are numbered by element in the order of the structure's list, and are given only where an element's atoms differ by 0.05 e or more.", "A Bader charge is not an oxidation state: in a salt it's usually smaller, and in an alloy it also counts how the atoms share the space.", "Our own script averages the atoms' charges, and gives any maximum of the density on a bond between two like atoms of a non-metal or metalloid to those atoms.", "The remaining notes are on the crystal's structure and ground state.", "The gap in r²SCAN+rVV10 is typically 20 to 30% too narrow, by our tests."], "structure": {"cell": {"a": 6.319, "b": 7.033, "c": 12.229}, "sites": [["As", "4b", 0.25, 0.1797, 0], ["P", "4b", 0.25, 0.6672, 0.4755], ["S", "4b", 0.25, 0.7817, 0.6202], ["S", "8c", -0.0005, 0.7413, 0.3709]], "relaxed_in": "r²SCAN+rVV10", "starting_structure": "a calculated one from the Alexandria database"}, "values": {"mean_charges_e": {"As": 0.73, "P": 1.26, "S": -0.66}, "charges_of_unlike_sites_e": {"S1": -0.9, "S2": -0.55}, "mean_basin_volumes_Å3": {"As": 24.1, "P": 12.1, "S": 31.7}}, "ground_state": {"method": "r²SCAN+rVV10", "program": "our DFT code", "energy_above_hull_meV_per_atom": 103, "magnetic_order": "none"}, "notes_on_the_results": {"notes": ["The basins leave out 3% of the cell, where the density is under 0.001 electrons per bohr³."]}, "run_times": {"this_property": ["Our DFT code, r²SCAN+rVV10 single point with Bader charges (10 atoms, 147 k-points): 34 s on 4 vCPUs (AMD EPYC)."]}}